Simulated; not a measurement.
{"formula": "CsLaSeS", "space_group": "R3m", "property": "orbital make-up of the electronic states", "method": {"name": "r²SCAN+rVV10, with Löwdin's projections of the states", "program": "our DFT code", "known_error": "In our tests on 61 crystals, our DFT code and VASP agreed within 0.05 eV on a centre and 1 point on a share nine times in ten, but another choice of orbitals often changes a share by 10 to 60% of itself, and typically moves a centre by 0.1 eV, or by 0.3 for an early metal's d and 0.7 for a metal's p."}, "notes": ["Our DFT code projects the states on free atoms' orbitals, made orthogonal by Löwdin's method, and our own script averages over energy, so counts and shares are approximate.", "A shell's centre is the mean energy of the middle 80% of its filled states, over all its element's atoms, and its marks are the means around their 10% and 90% points. Its count includes its share of the bonds, so a formally empty shell has one too.", "Energies are from the valence-band top, and states are counted down to −12 eV, or −17 for Cs 5p, La 5d, Se 4p and S 3p. A shell may have gaps between its marks, so its centre is a mean and needn't be a level. Weight in a distant band can pull a mark far out, and the centre too.", "The shares of the highest filled and the lowest empty state are means over any states that are degenerate with them. Those within 0.3 eV can differ, since a flatter band nearby can outweigh that state.", "The rest of the states lies in shells that aren't named, such as most elements' outer s, or in no orbital, as between the atoms. Most metals' empty p shells aren't projected on, so their neighbours' counts and shares take in part of that weight.", "The empty d shell of Cs isn't projected on, so the other atoms' shares take in part of that weight.", "The d shell of La is wide enough to take in part of the neighbours' states, so its weight in the filled states can be too high.", "The f shell of La is empty in the free atom, so its count is mixed in from other states, and its weight in the filled states depends much on the projection.", "r²SCAN puts the empty f levels of La too low, so their share of the lowest empty states can be too high.", "These states are calculated without spin–orbit coupling, which would split Cs 5p and Se 4p.", "The remaining notes are on the crystal's structure and ground state.", "The gap in r²SCAN+rVV10 is typically 20 to 30% too narrow, by our tests."], "structure": {"cell": {"a": 4.38, "c": 24.534}, "sites": [["Cs", "3a", 0, 0, 0], ["La", "3a", 0, 0, 0.4954], ["Se", "3a", 0, 0, 0.2296], ["S", "3a", 0, 0, 0.7688]], "relaxed_in": "r²SCAN+rVV10", "starting_structure": "a calculated one from the Open Quantum Materials Database"}, "values": {"filled_shells": {"Cs 5p": {"electrons_per_atom": 6.0, "centre_eV": -7.75, "lower_mark_eV": -8.1, "upper_mark_eV": -7.6}, "La 5d": {"electrons_per_atom": 1.7, "centre_eV": null, "lower_mark_eV": null, "upper_mark_eV": -0.7}, "La 4f": {"electrons_per_atom": 0.2, "centre_eV": -0.58, "lower_mark_eV": -3.4, "upper_mark_eV": -0.2}, "Se 4p": {"electrons_per_atom": 4.9, "centre_eV": -0.81, "lower_mark_eV": -1.8, "upper_mark_eV": -0.2}, "S 3p": {"electrons_per_atom": 4.9, "centre_eV": -1.21, "lower_mark_eV": -1.9, "upper_mark_eV": -0.3}}, "shares_within_0.3_eV_of_the_valence_band_top_percent": {"Se 4p": 58, "S 3p": 30, "La 4f": 5, "La 5d": 3, "the rest": 4}, "shares_within_0.3_eV_of_the_conduction_band_bottom_percent": {"La 5d": 63, "S 3p": 3, "La 4f": 3, "Se 4p": 2, "the rest": 28}, "shares_of_the_highest_filled_state_percent": {"Se 4p": 61, "S 3p": 29, "La 4f": 7, "La 5d": 1, "the rest": 2}, "shares_of_the_lowest_empty_state_percent": {"La 5d": 64, "S 3p": 3, "Se 4p": 2, "the rest": 31}}, "ground_state": {"method": "r²SCAN+rVV10", "program": "our DFT code", "energy_above_hull_meV_per_atom": 5, "magnetic_order": "none"}, "notes_on_the_results": {"notes": ["Part of La 5d lies far down, among the s bands, which pull its lower mark down to −10.7 eV, and can pull its centre too, which comes out at −2.29 eV, so neither is given as a value.", "The highest energy at which Cs 5p holds most of the states is −7.50 eV, and the next band begins 5.20 eV above that."]}, "run_times": {"this_property": ["Our DFT code, r²SCAN+rVV10 single point with density of states (4 atoms, 7×7×7 k-mesh, 15×15×15 k-mesh for the density of states): 22 s on 16 vCPUs (Intel Xeon)."]}}